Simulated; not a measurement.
{"formula": "Nb2N", "space_group": "P-31m", "property": "relaxed structure and formation energy", "method": {"name": "r²SCAN", "program": "dft", "known_error": "On compounds other than oxides and halides in our tests, it missed measured formation enthalpies by 0.06 eV per atom and volumes by 1.6% on average. Its competing phases and elements may have used one too. Put on one zero, their energies agreed within 0.13 meV per atom in nine of ten, but about one magnetic run in fifty ended in another state."}, "notes": ["A learned potential took the relaxation's first steps, and DFT finished it. No distortion of lower symmetry was looked for, except any that an order of spins or orbitals brings, so the crystal may be unstable against one.", "The hull is built from a list of measured and predicted phases of these elements, in the same method. Most of those were relaxed by a learned potential and then loosely by DFT, which in a few left the potential's cell as it was.", "In our tests the cohesive energies of 22 transition metals missed by 0.4 eV per atom on average, and a compound carries its elements' errors in proportion.", "The states at the Fermi level are averaged over about 0.1 eV.", "A label such as N1 counts that element's sites, in the structure's order.", "The formation energy is relative to bcc Nb and N₂ molecules.", "The relaxed crystal is itself among the listed phases, one from the Materials Project."], "values": {"formation_energy_eV_per_atom": -1.053, "energy_above_hull_meV_per_atom": 0, "cohesive_energy_eV_per_atom": 6.94, "band_gap_eV": 0.0, "states_at_fermi_level_per_eV_per_atom": 0.37, "unenhanced_sommerfeld_coefficient_mJ_per_K2_per_mol_of_atoms": 0.88, "density_g_per_cm3": 8.21, "volume_Å3_per_atom": 13.47, "magnetic_order": "none", "dimensions_of_bonding": 3, "is_polar": false, "nearest_neighbours_Å": {"Nb–N": 2.16}, "neighbours": {"Nb": "3 N (1 at 2.16 and 2 at 2.17 Å) and 12 Nb (3 at 3.04, 5 at 3.06 and 4 at 3.07 Å)", "N1": "6 Nb at 2.16 Å [NNb₆ octahedron]", "N2": "6 Nb at 2.17 Å [NNb₆ octahedron]"}, "lowest_mixture_of_other_formulas": [{"formula": "NbN", "space_group": "P-62m", "share_of_atoms": 0.571, "formation_energy_eV_per_atom": -1.338, "structure_is_by_analogy": true}, {"formula": "Nb8N", "space_group": "P4_2/mnm", "share_of_atoms": 0.429, "formation_energy_eV_per_atom": -0.325, "structure_is_by_analogy": true}], "energy_above_that_mixture_meV_per_atom": -149}, "measured": ["Measured on Nb2N (phase not stated): band gap 0 eV (a metal, no gap).", "Measured on Nb2N (hexagonal, P63/mmc): density 8.33 g/cm³.", "Measured on Nb2N (phase not stated): density 8.231 g/cm³ (X-ray density).", "Measured on Nb2N (hexagonal close-packed, P63/mmc): density 8.08 g/cm³ (pycnometry).", "Measured: formation enthalpy -255.6 kJ/mol (298.15 K, combustion bomb calorimetry)."], "structure": {"cell": {"a": 5.303, "c": 4.977}, "sites": [["Nb", "6k", 0.3337, 0, 0.2482], ["N", "1a", 0, 0, 0], ["N", "2d", "1/3", "2/3", 0.5]], "relaxed_in": "r²SCAN", "before_relaxation": {"source": "a calculated one from the Materials Project", "space_group": "P-31m", "cell": {"a": 5.335, "c": 5.012}, "sites": [["Nb", "6k", 0.3342, 0, 0.2477], ["N", "1a", 0, 0, 0], ["N", "2d", "1/3", "2/3", 0.5]]}}, "notes_on_the_results": {"notes": ["Learned potentials relaxed some other structures of this formula and put them higher, and DFT didn't calculate them. The nearest is in space group P-3m1, and is estimated to lie about 150 meV per atom higher.", "No lower state came from starting with parallel spins."]}, "run_times": {"relaxation_and_ground_state": ["The learned potential PET-MAD, first guess at the structure, which DFT may not use (9 atoms): 15 s on 4 vCPUs (AMD EPYC).", "r²SCAN single point, 5 runs (9 atoms): from 5 s (7×7×7 k-mesh, light settings) to 10 s (10×10×10 k-mesh) on 4 vCPUs (AMD EPYC), summing to 40 s.", "r²SCAN relaxation, 2 runs (9 atoms): 7 s (392 k-points, 7 steps) and 9 s (10×10×10 k-mesh, 4 steps) on 16 vCPUs (AMD EPYC).", "r²SCAN single point with band energies (9 atoms, 8×8×8 k-mesh, bands at 249 k-points): 7 s on 16 vCPUs (AMD EPYC).", "Together these used 9.8 vCPU-minutes."]}}